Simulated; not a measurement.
{"formula": "H9Si3N", "space_group": "P-1", "property": "orbital make-up of the electronic states", "method": {"name": "r²SCAN+rVV10, with Löwdin's projections of the states", "program": "our DFT code", "known_error": "In our tests on 61 crystals, our DFT code and VASP agreed within 0.05 eV on a centre and 1 point on a share nine times in ten, but another choice of orbitals often changes a share by 10 to 60% of itself, and typically moves a centre by 0.1 eV, or by 0.3 for an early metal's d and 0.7 for a metal's p."}, "notes": ["Our DFT code projects the states on free atoms' orbitals, made orthogonal by Löwdin's method, and our own script averages over energy, so counts and shares are approximate.", "A shell's centre is the mean energy of the middle 80% of its filled states, over all its element's atoms, and its marks are the means around their 10% and 90% points. Its count includes its share of the bonds, so a formally empty shell has one too.", "What a shell has below the lowest energy that is counted, as in the 2s bands of N, O and F, is left out, so its count can be short.", "Energies are from the valence-band top, and states are counted down to −12 eV. A shell may have gaps between its marks, so its centre is a mean and needn't be a level. Weight in a distant band can pull a mark far out, and the centre too.", "The shares of the highest filled and the lowest empty state are means over any states that are degenerate with them. Those within 0.3 eV can differ, since a flatter band nearby can outweigh that state.", "The rest of the states lies in shells that aren't named, such as most elements' outer s, or in no orbital, as between the atoms.", "The remaining notes are on the crystal's structure and ground state.", "In a crystal of molecules, the gap in r²SCAN+rVV10 was typically 35 to 45% narrower than by G₀W₀ in our tests."], "structure": {"cell": {"a": 6.681, "b": 6.782, "c": 7.748, "alpha": 93.28, "beta": 99.69, "gamma": 119.57}, "sites": [["N", "2i", -0.0008, 0.0148, 0.2515], ["H", "2i", 0.1306, 0.6804, 0.7465], ["H", "2i", 0.2241, 0.4211, 0.148], ["H", "2i", 0.1916, 0.7932, 0.4151], ["H", "2i", 0.1823, 0.7955, 0.1047], ["H", "2i", 0.2367, 0.4231, 0.46], ["H", "2i", 0.3102, 0.4221, 0.8103], ["H", "2i", 0.4153, 0.1765, 0.6573], ["H", "2i", 0.4257, 0.1822, 0.9689], ["H", "2i", 0.4464, 0.148, 0.3151], ["Si", "2i", 0.086, 0.3037, 0.28], ["Si", "2i", 0.2107, 0.9346, 0.2719], ["Si", "2i", 0.2976, 0.1969, 0.7985]], "relaxed_in": "r²SCAN+rVV10", "starting_structure": "a measured one from the Crystallography Open Database"}, "values": {"filled_shells": {"N 2p": {"electrons_per_atom": 4.6, "centre_eV": -3.58, "lower_mark_eV": -8.1, "upper_mark_eV": -0.4}, "H 1s": {"electrons_per_atom": 1.1, "centre_eV": -3.31, "lower_mark_eV": -7.5, "upper_mark_eV": -1.4}, "Si 3p": {"electrons_per_atom": 2.1, "centre_eV": -3.08, "lower_mark_eV": -5.0, "upper_mark_eV": -1.9}}, "shares_within_0.3_eV_of_the_valence_band_top_percent": {"N 2p": 53, "H 1s": 41, "Si 3p": 3, "the rest": 3}, "shares_within_0.3_eV_of_the_conduction_band_bottom_percent": {"Si 3p": 61, "H 1s": 2, "N 2p": 1, "the rest": 36}, "shares_of_the_highest_filled_state_percent": {"N 2p": 49, "H 1s": 44, "Si 3p": 4, "the rest": 3}, "shares_of_the_lowest_empty_state_percent": {"Si 3p": 60, "H 1s": 2, "the rest": 38}}, "ground_state": {"method": "r²SCAN+rVV10", "program": "our DFT code", "energy_above_hull_meV_per_atom": 28, "magnetic_order": "none"}, "notes_on_the_results": {"notes": ["The remaining notes are on the crystal's structure and ground state.", "Its volume ends 9% smaller than in the measured structure from which it began. The calculation leaves out thermal and zero-point expansion."]}, "run_times": {"this_property": ["Our DFT code, r²SCAN+rVV10 single point with density of states (26 atoms, 100 k-points, 800-point k-mesh for the density of states): 39 s on 16 vCPUs (AMD EPYC)."]}}